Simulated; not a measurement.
{"formula": "In4AsP3", "space_group": "P-43m", "property": "lattice thermal conductivity", "of": {"temperature_K": 300}, "method": {"name": "the phonons' Boltzmann equation with three-phonon, four-phonon and isotope scattering, and wave-like tunnelling between branches, on forces from r²SCAN+rVV10", "program": "The DFT code, phono3py 4.13 and FourPhonon 1.3, with our own scripts for the force constants", "known_error": "In our test of r²SCAN near 300 K on 44 crystals that are bonded in three dimensions, it lay typically 13% above single crystals' measured values and 50% above polycrystals', and one in ten was off by a factor of 2."}, "notes": ["The conductivity is the ordered model's. Scattering by disorder is left out, so the disordered alloy's may be several times lower, above all where it mixes unlike masses.", "The conductivity is a mean over directions, for the perfect lattice as it is at 0 K, whether or not that survives to this temperature.", "The force constants were fitted to the forces in 78 randomly displaced supercells, with Born charges found by perturbation theory with r²SCAN.", "The strongest bonds set the cubic forces' share, which says little of a loosely held atom.", "The carriers' medians are weighted by the heat that each mode carries, and that of the free path needn't be the product of the other two. These medians follow whichever modes still carry the heat, so more scattering can raise them.", "Branches are counted from the lowest at each wavevector.", "The phonons' mesh has 1,331 wavevectors, and a listed mode's share of the heat is that of all its equivalent wavevectors together. The modes nearest Γ also stand for the longer waves that the mesh misses, so their shares, and those of the lowest frequencies, depend on the mesh. The four-phonon rates are sampled at random, so the lifetime and share of a mode that is scattered mostly that way can be far off.", "The grains' walls are taken to scatter every phonon.", "Wavevectors q are in the reciprocal axes of the conventional cell."], "caution": "The crystal's structure or ground state is in some doubt; see the notes after the results.", "structure": {"cell": {"a": 5.934}, "sites": [["In", "4e", 0.2539, 0.2539, 0.2539], ["As", "1a", 0, 0, 0], ["P", "3c", 0, 0.5, 0.5]], "relaxed_in": "r²SCAN+rVV10", "starting_structure": "an ordered model of a disordered alloy, made by putting other elements into a structure from the Materials Project or the Crystallography Open Database and relaxing it with the learned potential PET-OMat"}, "values": {"conductivity_W_per_m_K": 42, "isotopically_pure_conductivity_W_per_m_K": 42, "conductivity_in_100_nm_grains_W_per_m_K": 9.0, "lattice_thermal_diffusivity_mm2_per_s": 29, "isochoric_heat_capacity_MJ_per_m3_K": 1.45, "heat_carriers": {"median_free_path_nm": 800, "median_speed_km_per_s": 2.4, "median_lifetime_ps": 380, "percent_of_heat_capacity_that_carries_half_the_heat": 0.94}, "frequency_below_which_heat_is_carried_cm-1": {"50%": 40, "90%": 74}, "percent_of_heat_by_frequency_cm-1": {"0 to 20": 12, "20 to 30": 12, "30 to 40": 22, "40 to 50": 26, "50 to 60": 13, "60 to 70": 3, "70 to 80": 3, "80 to 90": 2, "90 to 100": 1, "over 100": 5}, "percent_of_heat_by_branch": {"1": 27, "2": 33, "3": 25, "4": 1, "5": 2, "6": 2, "7 to 24": 11}, "modes_that_carry_the_most_heat": [{"branch": 3, "at": "q = (1/11, 1/11, 0)", "equivalent_wavevectors": 12, "frequency_cm-1": 35, "speed_km_per_s": 4.6, "lifetime_ps": 480, "percent_of_heat": 6.9}, {"branch": 3, "at": "q = (1/11, 1/11, 1/11)", "equivalent_wavevectors": 8, "frequency_cm-1": 45, "speed_km_per_s": 4.8, "lifetime_ps": 520, "percent_of_heat": 4.8}, {"branch": 2, "at": "q = (1/11, 0, 0)", "equivalent_wavevectors": 6, "frequency_cm-1": 14, "speed_km_per_s": 2.7, "lifetime_ps": 1500, "percent_of_heat": 4.4}, {"branch": 1, "at": "q = (1/11, 0, 0)", "equivalent_wavevectors": 6, "frequency_cm-1": 14, "speed_km_per_s": 2.7, "lifetime_ps": 1500, "percent_of_heat": 4.4}, {"branch": 3, "at": "q = (2/11, 1/11, 0)", "equivalent_wavevectors": 24, "frequency_cm-1": 52, "speed_km_per_s": 4.2, "lifetime_ps": 190, "percent_of_heat": 3.6}, {"branch": 3, "at": "q = (2/11, 0, 0)", "equivalent_wavevectors": 6, "frequency_cm-1": 44, "speed_km_per_s": 4.2, "lifetime_ps": 710, "percent_of_heat": 3.6}, {"branch": 3, "at": "q = (1/11, 0, 0)", "equivalent_wavevectors": 6, "frequency_cm-1": 22, "speed_km_per_s": 4.4, "lifetime_ps": 460, "percent_of_heat": 3.5}, {"branch": 2, "at": "q = (2/11, 2/11, 1/11)", "equivalent_wavevectors": 24, "frequency_cm-1": 36, "speed_km_per_s": 2.5, "lifetime_ps": 530, "percent_of_heat": 3.4}], "heat_capacity_weighted_anharmonic_linewidth_percent_of_frequency": 0.63, "cubic_forces_at_classical_thermal_displacements_percent_of_harmonic": 18, "four_phonon_percent_of_heat_carrying_phonons_scattering": 29, "tunnelling_percent_of_conductivity": 0}, "ground_state": {"method": "r²SCAN+rVV10", "program": "dft", "energy_above_hull_meV_per_atom": 4, "magnetic_order": "none"}, "notes_on_the_results": {"notes": ["The conductivity would be 52% higher without four-phonon scattering, and unchanged in the relaxation-time approximation.", "Our own correction for the longest sound waves, which phono3py's mesh samples poorly, gives 11% of the conductivity.", "A separate calculation of its harmonic spectrum, by frozen waves, found no imaginary mode at its own wavevectors.", "The remaining notes are on the crystal's structure and ground state.", "At its size, the gap in r²SCAN+rVV10 is typically 20 to 40% too narrow, by our tests, and can be under half the real one."]}, "run_times": {"this_property": ["Drawing of randomly displaced supercells: 1 s on 4 vCPUs (AMD EPYC).", "r²SCAN+rVV10 single point, 56 runs: from 6 s (32 atoms, 2×2×2 k-mesh) to 17 s (40 atoms, 18 k-points) on 16 vCPUs (AMD EPYC), summing to 9.2 min.", "r²SCAN+rVV10 single point, 26 runs: from 14 s (24 atoms, 2×2×2 k-mesh) to 23 s (24 atoms, 12 k-points) on 4 vCPUs, summing to 7.8 min.", "r²SCAN DFPT permittivity and Born charges with their ground state (8 atoms, 108 k-points, 108-point k-mesh for the density and further k-points of its own for the field's response): 52 s on 4 vCPUs (AMD EPYC).", "phono3py and FourPhonon, phonon Boltzmann transport with three-phonon scattering and randomly sampled four-phonon processes, after a fit of force constants to given forces (8 atoms, 1,331 three-phonon q-points): 70 s on 16 vCPUs (Intel Xeon).", "Together these used 3.3 vCPU-hours."]}}